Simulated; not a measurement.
{"formula": "RhSe2", "space_group": "Pa-3", "property": "relaxed structure and ground state", "method": {"name": "optB88-vdW", "program": "VASP 6.6.1", "in_general": "The crystal is relaxed with density functional theory in VASP, a plane-wave PAW code, using optB88-vdW, a nonlocal van der Waals functional, with spin. DFT starts from a learned potential's guess (PET-MAD or PET-OMat) where that lies near the starting structure, and from the starting structure too where the guess goes far. A few collinear magnetic orders are tried wherever a moment survives, and the relaxation keeps the starting symmetry unless such an order lowers it. All this is at 0 K, for perfectly ordered crystals, without zero-point energy, spin–orbit coupling or a Hubbard U. VASP gives the energies, forces and stresses, and our own optimiser moves the atoms and the cell, with the stress corrected for the finite cutoff."}, "values": {"volume_Å3_per_atom": 18.96, "density_g_per_cm3": 7.61, "formation_energy_eV_per_atom": -0.404, "band_gap_eV": 0.0, "magnetic_order": "none"}, "structure": {"cell": {"a": 6.105}, "sites": [["Rh", "4a", 0, 0, 0], ["Se", "8c", 0.3767, 0.3767, 0.3767]], "relaxed_in": "optB88-vdW", "starting_structure": "a calculated one from the Materials Project", "before_relaxation": {"space_group": "Pa-3", "cell": {"a": 6.05}, "sites": [["Rh", "4a", 0, 0, 0], ["Se", "8c", 0.3773, 0.3773, 0.3773]]}}, "notes_on_the_results": {"notes": ["Relaxed RhSe₂: space group Pa-3, 12 atoms in the primitive cell, 18.96 Å³ per atom, 7.61 g/cm³", "Neighbours: Rh has 6 Se at 2.53 Å [RhSe₆ octahedron, angles 85 to 95°]. Se has 3 Rh at 2.53 Å and 1 Se at 2.61 Å.", "Formation energy: −0.404 eV per atom, from fcc Rh (space group Fm-3m) and trigonal Se (space group P3_121).", "Magnetism: no moments. No lower state came from starting with parallel spins.", "Band gap (optB88-vdW): none, so it is a metal. The density of states at the Fermi level, averaged over about 0.1 eV, is 0.78 per eV per atom."]}, "run_times": {"this_calculation": ["VASP, optB88-vdW single point, 4 runs (12 atoms): from 33 s (108 k-points, light settings) to 67 s (250 k-points) on 16 vCPUs (AMD EPYC), summing to 3.2 min.", "The learned potential PET-OMat, finite-difference Hessian to precondition DFT's relaxation (12 atoms): 7 s on 4 vCPUs (AMD EPYC).", "VASP, optB88-vdW relaxation (12 atoms, 5×5×5 k-mesh, 3 steps): 88 s on 16 vCPUs (AMD EPYC).", "VASP, optB88-vdW single point with band energies (12 atoms, 250 k-points, bands at 35 k-points): 96 s on 16 vCPUs (AMD EPYC).", "Together these used 1.7 vCPU-hours."]}}